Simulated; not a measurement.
{"formula": "Ca4SiAs", "space_group": "P4/mmm", "property": "relaxed structure and formation energy", "method": {"name": "r²SCAN", "program": "dft", "known_error": "On alloys and other crystals with few anions or none in our tests, it missed measured formation enthalpies by 0.05 eV per atom and volumes by 1.5% on average. Its competing phases and elements may have used any of our builds. Put on one zero, their energies agreed within 0.13 meV per atom in nine of ten, but about one magnetic run in fifty ended in another state."}, "notes": ["A learned potential took the relaxation's first steps, and DFT finished it. No distortion of lower symmetry was looked for, except any that an order of spins or orbitals brings, so the crystal may be unstable against one.", "The hull is built from a list of measured and predicted phases of these elements, in the same method. Most of those were relaxed by a learned potential and then loosely by DFT, which in a few left the potential's cell as it was.", "The states at the Fermi level are averaged over about 0.1 eV.", "The formation energy is relative to fcc Ca, diamond Si and black As (not its usual form).", "Our list of phases has no other structure of this formula, so none was compared."], "structure": {"cell": {"a": 4.995, "c": 7.048}, "sites": [["Ca", "4i", 0, 0.5, 0.2468], ["Si", "1a", 0, 0, 0], ["As", "1d", 0.5, 0.5, 0.5]], "relaxed_in": "r²SCAN", "before_relaxation": {"source": "a calculated one from the Alexandria database", "space_group": "P4/mmm", "cell": {"a": 5.01, "c": 7.074}, "sites": [["Ca", "4i", 0, 0.5, 0.2455], ["Si", "1a", 0, 0, 0], ["As", "1d", 0.5, 0.5, 0.5]]}}, "values": {"formation_energy_eV_per_atom": -0.84, "energy_above_hull_meV_per_atom": 15, "cohesive_energy_eV_per_atom": 3.49, "band_gap_eV": 0.0, "states_at_fermi_level_per_eV_per_atom": 0.42, "unenhanced_sommerfeld_coefficient_mJ_per_K2_per_mol_of_atoms": 1.0, "density_g_per_cm3": 2.49, "volume_Å3_per_atom": 29.3, "magnetic_order": "none", "dimensions_of_bonding": 3, "is_polar": false, "nearest_neighbours_Å": {"Ca–Si": 3.04, "Ca–As": 3.07}, "neighbours": {"Ca": "2 Si at 3.04 Å, 2 As at 3.07 Å and 6 Ca (1 at 3.48, 4 at 3.53 and 1 at 3.57 Å)", "Si": "8 Ca at 3.04 Å [cube]", "As": "8 Ca at 3.07 Å [AsCa₈ cube]"}, "lowest_mixture_of_other_formulas": [{"formula": "Ca2Si", "space_group": "Pnma", "share_of_atoms": 0.5, "formation_energy_eV_per_atom": -0.544, "structure_is_from": "the Materials Project"}, {"formula": "Ca5As3", "space_group": "P6_3/mcm", "share_of_atoms": 0.444, "formation_energy_eV_per_atom": -1.312, "structure_is_from": "the Materials Project"}, {"formula": "Ca", "share_of_atoms": 0.056}], "energy_above_that_mixture_meV_per_atom": 15}, "notes_on_the_results": {"notes": ["The relaxed crystal is itself among the listed phases, one from Alexandria.", "Weak moments appear on a coarse mesh of k-points, but the finest leaves only a net 0.06 μB in its cell of 6 atoms, which counts as a trace."]}, "run_times": {"relaxation_and_ground_state": ["The learned potential PET-MAD, first guess at the structure, which DFT may not use (6 atoms): 15 s on 4 vCPUs (AMD EPYC).", "r²SCAN single point, 11 runs: from 6 s (6 atoms, 245 k-points, light settings) to 36 s (6 atoms, 490 k-points, spin-polarised) on 4 vCPUs (AMD EPYC), summing to 2.9 min.", "r²SCAN relaxation (6 atoms, 216 k-points, spin-polarised, 4 steps): 13 s on 16 vCPUs (AMD EPYC).", "r²SCAN single point with band energies (6 atoms, 256 k-points, bands at 144 k-points): 13 s on 4 vCPUs (AMD EPYC).", "Together these used 17 vCPU-minutes."]}}